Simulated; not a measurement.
{"formula": "Cd2BrCl3", "space_group": "Pm", "property": "one free layer's structure and bands, and the energy to peel it off the crystal", "method": {"name": "r²SCAN+rVV10, with HSE06 for the gap that is marked so", "program": "dft", "known_error": "In our tests its exfoliation energies lay within the wide scatter of measurements for three crystals and 35% under the one measurement for a fourth, the gaps of 11 monolayers were on average a fifth narrower than tunnelling spectra give on a substrate (which itself narrows them), and the ionisation energies of three dichalcogenides were within 0.15 eV of the usual values on a substrate, so that with the narrow gaps their affinities came out 0.4 to 0.6 eV too large, while wide-gap BN's ionisation energy was 1.5 eV too small. Those tests were all without HSE06."}, "notes": ["The layer is polar, so its ionisation energies and affinities are for its lower face and then its upper one, by the heights in its structure.", "The layer's values leave out spin–orbit coupling.", "The shortest contact between the crystal's layers is Br–Cl.", "The layer was relaxed with about 14 Å of vacuum between its images, keeping its symmetry, and wasn't tested for distortions or unstable vibrations. Its cell is converged to about 0.3% by its stress, with any steps made between relaxations in fixed cells.", "The space group and the ground state are the bulk crystal's, as are the sizes of the errors in the later notes, though their warnings about the method hold for the layer too.", "The remaining notes are on the crystal's structure and ground state.", "The gap of a halide in r²SCAN+rVV10 is typically 25 to 35% too narrow, by our tests."], "caution": "Some of these results are doubtful; see the notes after them.", "structure": {"free_layer": {"layer_group_in_its_standard_setting": "pm11", "cell": {"a": 3.864, "b": 6.678, "gamma": 90.0}, "columns": ["element", "x", "y", "height_Å"], "atoms": [["Cd", 0.0, 0.0835, 0.095], ["Cd", 0.5, 0.582, 0.097], ["Br", 0.0, 0.7498, -1.526], ["Cl", 0.5, 0.249, -1.331], ["Cl", 0.5, 0.9157, 1.524], ["Cl", 0.0, 0.4165, 1.526]], "relaxed_in": "r²SCAN+rVV10"}, "bulk_crystal": {"cell": {"a": 6.372, "b": 3.873, "c": 6.694, "beta": 110.38}, "sites": [["Cd", "1a", 0, 0, 0], ["Cd", "1b", 0.0025, 0.5, 0.5037], ["Br", "1a", 0.7337, 0, 0.2466], ["Cl", "1a", 0.2407, 0, 0.7476], ["Cl", "1b", 0.2383, 0.5, 0.2473], ["Cl", "1b", 0.7617, 0.5, 0.7557]], "relaxed_in": "r²SCAN+rVV10", "starting_structure": "a calculated one from the Open Quantum Materials Database"}}, "values": {"exfoliation_energy_meV_per_Å2": 11.9, "exfoliation_energy_meV_per_atom": 51, "layer_band_gap_eV": 4.18, "layer_gap_is_direct": true, "layer_valence_top_at": "Γ", "layer_conduction_bottom_at": "Γ", "layer_band_gap_hse06_eV": 4.83, "layer_ionisation_energy_eV": [7.78, 7.86], "layer_electron_affinity_eV": [3.6, 3.68], "layer_step_in_vacuum_level_eV": 0.08, "layer_magnetic_order": "none", "layer_thickness_between_outermost_nuclei_Å": 3.05, "layer_strain_when_freed_percent": -0.2, "layer_spacing_in_the_crystal_Å": 5.97, "shortest_contact_between_layers_Å": 3.7}, "ground_state": {"method": "r²SCAN+rVV10", "program": "dft", "energy_above_hull_meV_per_atom": 3, "magnetic_order": "none"}, "notes_on_the_results": {"notes": ["Where the edges lie is less sure than the gap, since other valleys may come close.", "In HSE06, by the DFT code, at the same positions and without spin–orbit coupling or a dipole correction, the layer's gap is 4.83 eV, direct or nearly so. The crystal's gap in HSE06 is 4.39 eV."]}, "run_times": {"this_property": ["r²SCAN+rVV10 single point, 9 runs (6 atoms): from 8 s to 24 s (both of those: 120 k-points) on 4 vCPUs (Intel Xeon), summing to 2.3 min.", "r²SCAN+rVV10 relaxation in a fixed cell, 4 runs (6 atoms, 24 k-points, cell with vacuum, 4 steps): 14 to 30 s each on 4 vCPUs (Intel Xeon), summing to 97 s.", "r²SCAN+rVV10 single point with band energies, 2 runs (6 atoms, 24 k-points, cell with vacuum): 19 s (bands at 12 k-points) and 30 s (bands at 51 k-points) on 4 vCPUs (Intel Xeon).", "HSE06 single point with band energies, 2 runs (6 atoms): 12 s (45 k-points, bands at 2 k-points) and 13 s (15 k-points, bands at 3 k-points, cell with vacuum) on 16 vCPUs.", "Together these used 26 vCPU-minutes."]}}